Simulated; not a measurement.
{"formula": "Al3BC3", "space_group": "P6_3/mmc", "property": "spin–orbit splittings at the band edges", "method": {"name": "r²SCAN with spin–orbit coupling", "program": "dft", "known_error": "In our tests on 11 semiconductors with no atom heavier than tellurium, r²SCAN's split-off energies were typically 5% under the measured ones (in Carrier and Wei, arXiv:cond-mat/0403409), while its gaps are usually too narrow, and its spin splittings have had only one test against measurement (Sakano et al., arXiv:1205.3005)."}, "notes": ["The bands, and so the gap, were made self-consistent with spin–orbit coupling, with no atom moved.", "The crystal has an inversion, which with time reversal keeps every level twofold, so no band's spins are split.", "The remaining notes are on the crystal's structure and ground state.", "The gap in r²SCAN is typically 20 to 30% too narrow, by our tests."], "caution": "The crystal's structure or ground state is in some doubt; see the notes after the results.", "structure": {"cell": {"a": 3.411, "c": 15.781}, "sites": [["Al", "2b", 0, 0, 0.25], ["Al", "4f", "1/3", "2/3", 0.1222], ["B", "2a", 0, 0, 0], ["C", "2c", "1/3", "2/3", 0.25], ["C", "4e", 0, 0, 0.091]], "relaxed_in": "r²SCAN", "starting_structure": "a calculated one from the Materials Project"}, "values": {"r²SCAN_gap_without_the_coupling_eV": 2.14, "r²SCAN_gap_with_the_coupling_eV": 2.13, "valence_top_at": "Γ", "conduction_bottom_at": "M", "valence_spin_splitting_meV": 0, "valence_spin_splitting_coefficient_α_eV_Å": 0, "conduction_spin_splitting_meV": 0, "conduction_spin_splitting_coefficient_α_eV_Å": 0}, "ground_state": {"method": "r²SCAN", "program": "dft", "energy_above_hull_meV_per_atom": 6, "magnetic_order": "none"}, "notes_on_the_results": {"notes": ["Without the coupling, neither edge is a threefold level that lies clear of the other bands, so no split-off energy is given.", "The remaining notes are on the crystal's structure and ground state.", "The crystal lies 6 meV per atom above another structure of this formula, one from the Materials Project in space group P6_3cm."]}, "run_times": {"this_property": ["r²SCAN+SOC single point with band energies (14 atoms, 98 k-points, with a search for the band edges over many further k-points): 7 s on 16 vCPUs (AMD EPYC)."]}}